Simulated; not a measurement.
{"formula": "Ba4SrAl6", "space_group": "P-6m2", "property": "plasma frequency and Fermi velocity", "method": {"name": "r²SCAN", "program": "The DFT code and BoltzTraP2 26.3.1", "known_error": "In our tests on 28 metals, its plasma frequencies missed the measured ones by 13% in the median and were mostly too high, most of all in the magnets Fe and FeSn, at 1.7 and 2.6 times the measured."}, "notes": ["BoltzTraP2 interpolated the bands from 2288 irreducible k-points. The sums over the Fermi surface are at 300 K, without spin–orbit coupling. The plasma frequency is Drude's, unscreened. All electrons are taken to have one mean free path λ, which isn't calculated. Correlations that make electrons heavier are left out."], "values": {"plasma_frequency_eV": 2.35, "rms_fermi_velocity_1e5_m_per_s": 2.88, "resistivity_times_mean_free_path_1e-16_ohm_m2": 29.4, "lowest_plasma_frequency_eV": 2.3, "highest_plasma_frequency_eV": 2.44, "resistivity_times_mean_free_path_along_best_axis_1e-16_ohm_m2": 26.8, "resistivity_times_mean_free_path_along_worst_axis_1e-16_ohm_m2": 30.9}, "structure": {"cell": {"a": 6.06, "c": 11.029}, "sites": [["Ba", "2g", 0, 0, 0.3258], ["Ba", "2h", "1/3", "2/3", 0.1985], ["Sr", "1e", "2/3", "1/3", 0], ["Al", "1a", 0, 0, 0], ["Al", "2i", "2/3", "1/3", 0.3232], ["Al", "3k", 0.4876, 0.5124, 0.5]], "relaxed_in": "r²SCAN", "starting_structure": "a calculated one from the Open Quantum Materials Database"}, "ground_state": {"method": "r²SCAN", "program": "dft", "energy_above_hull_meV_per_atom": 19, "magnetic_order": "none"}, "notes_on_the_results": {"notes": ["The plasma frequency is 2.30 eV in the ab plane and 2.44 along c, with a root mean square of 2.35. On their own k-mesh, these sums have 0.81 states per eV and atom at the Fermi level.", "The resistivity times λ is 30.9 × 10⁻¹⁶ Ω m² in the ab plane and 26.8 along c, with a harmonic mean of 29.4."]}, "run_times": {"this_property": ["r²SCAN single point with band energies (11 atoms, 196 k-points, bands at 30 k-points): 28 s on 4 vCPUs (AMD EPYC).", "r²SCAN single point with band energies, 10 runs (11 atoms, 196 k-points): from 12 s (bands at 64 k-points) to 92 s (bands at 2,288 k-points) on 16 vCPUs (AMD EPYC), summing to 5.5 min.", "BoltzTraP2, band interpolation and Boltzmann transport, 6 runs (11 atoms, 7 bands): from 2 s (30 irreducible k-points) to 76 s (2,288 irreducible k-points) on 4 vCPUs, summing to 95 s.", "Together these used 97 vCPU-minutes."]}}